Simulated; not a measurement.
{"formula": "SiSe2", "space_group": "Ibam", "property": "the band gap as a Kohn–Sham gap plus an explicit derivative discontinuity", "method": {"name": "the GLLB-SC potential, starting from the crystal as relaxed in r²SCAN+rVV10", "program": "GPAW 26.7.0", "run_in": "GLLB-SC", "in_general": "Kuisma and colleagues' potential (2010) models exact exchange, and jumps when an electron is added. It runs self-consistently on the ground state's structure, in any antiferromagnetic order, without spin–orbit coupling. Against measured gaps (Tran and Blaha's list, 2017), at measured cells, ours err by 0.35 eV without bias for 29 common s–p semiconductors. They average 0.8 eV too high for 19 wide-gap insulators, and 0.9 too low for four copper(I) compounds. GPAW gives the levels and the discontinuity, and our own scripts find the band edges. Any check in JDFTx uses pseudopotentials from an atomic solver of our own, since it can't read GPAW's files."}, "structure": {"cell": {"a": 5.999, "b": 9.57, "c": 5.849}, "sites": [["Si", "4a", 0, 0, 0.25], ["Se", "8j", 0.2146, 0.1244, 0]], "relaxed_in": "r²SCAN+rVV10", "starting_structure": "a measured one from the Crystallography Open Database"}, "values": {"band_gap_in_GLLB-SC_in_eV": 3.25, "excess_of_the_least_direct_gap_over_the_band_gap_in_GLLB-SC_in_eV": 0.21}, "notes_on_the_results": {"notes": ["Band gap in GLLB-SC, by GPAW, on the structure that r²SCAN+rVV10 gave: 3.25 eV, indirect, from a point near k = (0.6, 0, 0) to the zone-boundary point k = (0, 1, 0). The least direct gap is 3.47 eV, at the zone-boundary point k = (0, 1, 0). Here k is in the reciprocal axes of the conventional cell.", "The Kohn–Sham levels lie 2.27 eV apart, and the derivative discontinuity raises the empty ones by 0.98 eV.", "Band gap in r²SCAN+rVV10 itself, by our DFT code in the ground state: 2.01 eV, indirect, from a point near k = (0.6, 0, 0) to the zone-boundary point k = (0, 1, 0)."]}, "run_times": {"this_calculation": ["GPAW, GLLB-SC ground state and band-edge search (6 atoms, 72 k-points): 43 s on 16 vCPUs (Intel Xeon)."]}}